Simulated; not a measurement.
{"formula": "CaMg(AsO4)F", "space_group": "C2/c", "property": "point defect", "of": {"defect": "F vacancy"}, "method": {"name": "HSE06 supercell at one k-point, with the atoms held where r²SCAN left them after a search in PBEsol, and corrected for its size", "program": "VASP 6.6.1, with our DFT code for the band gap and the permittivities, and pydefect 0.10.1 for the correction", "known_error": "Seven anion vacancies' levels were 0.5 eV from measured ones on average."}, "notes": ["Charges from +1 to −1 were calculated, in a supercell of 80 atoms whose images lie 10.0 Å apart. There, at one mean-value k-point, away from Γ, VASP relaxed seven defect structures with PBEsol, and then, with r²SCAN, the best at each charge that the defect held. A relaxation stops, often at its first step in the second functional, once it is predicted to gain under 4 meV more in the first or 8 meV in the second, and that gain is counted. One that runs out of steps may have up to 50 meV left. The size correction (after Kumagai and Oba) uses a static permittivity of 7.9 to 15.1 by axis.", "The remaining notes are on the crystal's structure and ground state.", "The gap in r²SCAN is typically 20 to 30% too narrow, by our tests."], "caution": "Some of these results are doubtful; see the notes after them.", "structure": {"cell": {"a": 6.698, "b": 8.944, "c": 7.066, "beta": 113.42}, "sites": [["Ca", "4e", 0, 0.3322, 0.25], ["Mg", "4a", 0, 0, 0], ["As", "4e", 0, 0.6787, 0.25], ["O", "8f", 0.1133, 0.2152, 0.6203], ["O", "8f", 0.179, 0.438, 0.9231], ["F", "4e", 0, 0.0818, 0.25]], "relaxed_in": "r²SCAN", "starting_structure": "a calculated one from the Materials Project"}, "values": {"host_band_gap_eV": 6.32, "stable_charges": [1, -1], "transition_levels": [{"charges": "+1/-1", "above_valence_band_eV": 4.23, "below_conduction_band_eV": 2.09}]}, "ground_state": {"method": "r²SCAN", "program": "our DFT code", "energy_above_hull_meV_per_atom": 0, "magnetic_order": "none"}, "notes_on_the_results": {"notes": ["VASP then ran HSE06 on three of the defect's structures and on the perfect cell, with the atoms held. Those are the states that were stable in r²SCAN or might become so, and the hybrid hasn't tested any other charge. The valence-band top is the perfect cell's highest level, moved by r²SCAN's step from its k-point to the true top, and the gap of 6.3 eV is HSE06's by our DFT code.", "As the Fermi level rises through the gap, the defect's charge goes from +1 to −1. (+1/−1) lies 4.23 eV above the valence-band top and 2.09 eV below the conduction-band bottom. It takes more than one electron at once (negative U), and there the charge 0 lies 1.10 eV higher.", "Counting from the valence-band top, the study from r²SCAN's energies, in the same gap, has (+1/−1) at 4.11 eV.", "At a charge of +1, its 2 nearest Mg (at first 1.91 Å away) move about 0.15 Å outwards, and its nearest Ca (at first 2.24 Å away) moves about 0.15 Å outwards. At a charge of −1, one O atom nearby moves 2.5 Å, into the empty site, and then has 2 Mg at 1.86 to 1.91 Å and 1 Ca at 2.11 Å.", "At a charge of −1 it has in effect become O on F's site beside a vacancy of O. No barrier to that change was calculated, so a plain vacancy may persist, with other levels. Only the nearest neighbours are listed, so longer bonds may be left out.", "HSE06 often makes so wide a gap too narrow, by a few tenths of an eV or, in the widest, by over 2 eV, so levels may lie further from one edge or both than is given, and one just inside the true gap may be missed.", "The remaining notes are on the crystal's structure and ground state.", "The crystal's relaxation began in space group Cc with 16 atoms in the primitive cell, and ended within 0.03 Å of the higher symmetry of space group C2/c."]}, "run_times": {"this_property": ["Our DFT code, r²SCAN single point (16 atoms, 48 k-points): 9 s on 4 vCPUs (AMD EPYC).", "Our DFT code, HSE06 single point (16 atoms, 30 k-points): 26 s on 16 vCPUs (AMD EPYC).", "Our DFT code, r²SCAN single point with band energies (16 atoms, 120 k-points, bands at 4 k-points): 17 s on 4 vCPUs (AMD EPYC).", "Our DFT code, r²SCAN DFPT Γ-point phonons, permittivity and Born charges with their ground state (16 atoms, 48 k-points, further k-points of its own for the field's response): 34 s on 16 vCPUs (AMD EPYC).", "pydefect, finite-size charge corrections, 8 runs: 2 to 3 s each on 4 vCPUs (AMD EPYC), summing to 22 s.", "Its runs, timed or not, include those on the perfect crystal, and the semilocal search for the defect's structures."]}}